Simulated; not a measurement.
{"formula": "KZnScS3", "space_group": "Cmcm", "property": "refractive index and optical absorption", "method": {"name": "r²SCAN by independent particles, moved to HSE06's gap, without excitons, local fields, phonons or spin–orbit coupling", "program": "dft", "known_error": "In our tests on 54 crystals with direct gaps over 1.2 eV, it missed the refractive index measured below the gap by 3% on average, while Abbe numbers were about a quarter too high, and absorption near the edge was often only half the measured."}, "notes": ["The onsets share the error of HSE06's gap. In our tests on 150 semiconductors to which it gave 1 to 4 eV, HSE06 missed the measured gap by 0.3 eV on average, and was up to about 1 eV too narrow in ionic ones.", "The remaining notes are on the crystal's structure and ground state.", "The gap in r²SCAN is typically 20 to 30% too narrow, by our tests."], "structure": {"cell": {"a": 3.814, "b": 14.147, "c": 10.071}, "sites": [["K", "4c", 0, 0.2557, 0.25], ["Zn", "4c", 0, 0.5367, 0.25], ["Sc", "4a", 0, 0, 0], ["S", "4c", 0, 0.9384, 0.25], ["S", "8f", 0, 0.3807, 0.5552]], "relaxed_in": "r²SCAN", "starting_structure": "a calculated one from the Alexandria database"}, "values": {"refractive_index_at_long_wavelengths": 2.24, "electronic_permittivity": 5.02, "refractive_index_at_589_nm": 2.36, "refractive_index_at_589_nm_by_polarisation": {"along a": 2.43, "along b": 2.23, "along c": 2.41}, "birefringence_at_long_wavelengths": 0.148, "birefringence_at_589_nm": 0.194, "abbe_number": 13, "onset_of_direct_absorption_at_1_per_μm_eV": 3.26, "onset_above_band_gap_eV": 0.09, "onset_of_direct_absorption_at_10_per_μm_eV": 3.71, "direct_absorption_at_589_nm_per_μm": 0, "efficiency_of_an_ideal_solar_cell_0.5_μm_thick_by_direct_absorption_percent": 2.4}, "ground_state": {"method": "r²SCAN", "program": "dft", "energy_above_hull_meV_per_atom": 20, "magnetic_order": "none"}, "notes_on_the_results": {"notes": ["Every transition is moved up by 0.75 eV, which makes the least direct gap 3.26 eV, as in HSE06. The band gap in HSE06 is 3.17 eV, and without phonons nothing is absorbed between the two.", "The transition across r²SCAN's least direct gap, at Γ, is weak: its Kane energy 2|p|²/m is 0.49 eV, as a mean over polarisations (1.5 along a, 0.00 along b and 0.00 along c). The first transition at that point whose mean Kane energy is 1 eV or more lies 0.56 eV higher.", "Some polarisation reaches 1 per μm at 3.26 eV, and at 3.50 eV all of them do, a spread of 0.24 eV. By axis, it is first reached at 3.26 eV along a, 3.50 eV along b and 3.38 eV along c.", "Up to 10 eV, the mean ε₂, smoothed by 0.1 eV, has peaks of 6.3 at 4.7 eV, 6.7 at 5.6 eV, 6.8 at 7.0 eV and 6.1 at 8.1 eV.", "Sunlight (AM1.5G) offers 1.1 mA/cm² above the band gap of 3.17 eV, of which a film 500 nm thick on a mirror, with no reflection at its front, absorbs 0.9 by direct transitions. With only the radiative loss of a perfect absorber with that gap, a film's efficiency would be 2.4%."]}, "run_times": {"this_property": ["HSE06 single point with band energies (12 atoms, 48 k-points, bands at 3 k-points): 47 s on 16 vCPUs (Intel Xeon).", "r²SCAN single point with independent-particle optics (12 atoms, 81 k-points, 111 bands, k·p interpolation between the k-points): 94 s on 4 vCPUs (Intel Xeon).", "r²SCAN single point with independent-particle optics (12 atoms, 81 k-points, 1 k-point for the optics, 34 empty bands): 28 s on 4 vCPUs (Intel Xeon).", "Together these used 21 vCPU-minutes."]}}